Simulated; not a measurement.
{"material": "I4/mmm MoSi₂(110) on Pnma ZrGe(001)", "family": "joints between two conductors", "design": {"substrate": "ZrGe", "film": "MoSi2", "fit": 1}, "method": "One abrupt interface between two stoichiometric slabs in vacuum, at 0 K, with the film strained to the substrate. Indices are on the axes of each space group's standard setting. Each crystal was relaxed beforehand in r²SCAN+rVV10 in VASP. The learned potential PET-MAD ranked its faces and endings, and with D3 chose the arrangement, and but for magnetic metals and some other magnets set the film's thinning and inner displacements and each slab's far face, which DFT holds as they are. r²SCAN+rVV10 in our DFT code (PAW, 480 eV, dipole correction) relaxed up to 6 Å on each side of the interface, and the same atoms of each slab alone, for up to three pairs of endings. The values are those of the pair with the highest work of separation less the cost of its two cuts, which is the potential's less what the bare slabs gain in DFT.", "check_against_measurements": {"summary": "The works were compared with published values for 30 pairs. The 6 pairs of solid elements, whose values rest on estimated surface energies, were 0.27 J/m² off (root mean square), but the 24 of a metal on a carbide, nitride or boride, mostly measured as liquid drops and then raised by 28% (the median by which the solid metals' calculated surface energies exceed their liquids' measured surface tensions), were 1.3 J/m² too high on average, and their differences hardly beat predicting none (1.15 against 1.26 J/m²). The work functions of 41 faces, nearly all of elements, were 0.31 eV off, and 0.11 eV too low on average. Works between other compounds, and the distance, are unchecked. About a fifth of the library was added after this comparison: most of its magnets, ordered alloys and semimetals, every crystal of over 24 atoms, and those with Pr, Nd or a noble gas.", "properties": {"work of separation": {"bar": "missed, with an error in a change of 1.18 J/m², against a bar of 0.45 and 1.44 for predicting no change", "least_change_taken_as_resolved": "1.45 J/m²"}, "contact potential": {"bar": "missed, with an error in a change of 0.41 eV, against a bar of 0.30 and 0.82 for predicting no change", "least_change_taken_as_resolved": "0.45 eV"}}}, "warnings": ["Nothing tests how far the two crystals would react in time, or whether this interface could be grown. Other faces, endings or oxygen contents can give very different values."], "substrate": {"formula": "ZrGe", "space_group": "Pnma", "lattice_lengths_A": [7.081, 3.903, 5.399], "face": "(001)", "cells_in_the_ending": 1, "outer_planes_before_relaxing": "ZrGe, ZrGe at 1.2 Å, ZrGe at 2.8 Å", "on_the_relaxed_bare_face": "each element's outermost atom lies at a depth of 0.0 Å for Ge and 0.1 Å for Zr", "bare_work_function_eV": 3.87}, "film": {"formula": "MoSi2", "space_group": "I4/mmm", "lattice_lengths_A": [3.198, 3.198, 7.817], "face": "(110)", "cells_in_the_ending": 1, "outer_planes_before_relaxing": "MoSi₂, MoSi₂ at 2.3 Å", "on_the_relaxed_bare_face": "each element's outermost atom lies at a depth of 0.0 Å for Si and 0.1 Å for Mo", "note": "The lattice lengths are the unstrained crystal's, and the bare levels the strained film's.", "bare_work_function_eV": 4.21}, "fit": "3 cells of MoSi₂(110) on 2 of ZrGe(001), with [001] along [010], in 55.3 Å² and 94 atoms; the film is strained by +4.4% and −0.1% in the plane and −0.4% along its normal", "values": {"work_of_separation_J_per_m2": 2.75, "shortest_distance_across_A": 2.55, "contact_potential_eV": 0.34}, "standard_errors": {}, "definitions": {"work_of_separation_J_per_m2": "The energy to part the interface into two relaxed slabs, with the film still strained.", "shortest_distance_across_A": "The shortest distance between an atom of the substrate and one of the film.", "contact_potential_eV": "The film's work function less the substrate's, on the bare faces that join."}, "search": ["the learned potential PET-MAD, with D3's dispersion, relaxed 32 placings, and has a work of separation of 2.93 J/m² for this one", "ZrGe ends, before relaxing and in one cell of its face, in ZrGe, ZrGe at 1.2 Å, ZrGe at 2.8 Å", "MoSi₂ ends, before relaxing and in one cell of its face, in MoSi₂, MoSi₂ at 2.3 Å"], "other_endings": [], "bonding": "shortest distance across 2.55 Å (Mo–Ge, the film's atom first); contacts within 1.17 times their covalent radii and 0.7 Å of both atoms' shortest: Mo–Ge 5.4 per nm² at 2.55–2.89 Å, Si–Zr 9.0 per nm² at 2.63–3.27 Å, Si–Ge 3.6 per nm² at 2.68–2.69 Å, Mo–Zr 7.2 per nm² at 3.16–3.30 Å", "structure": {"cell_A": [[-7.805, 0.0, 0.0], [-3.903, -7.081, 0.0], [0.0, 0.0, 38.4]], "symbols": "Zr Ge Ge Zr Zr Ge Ge Zr Zr Ge Ge Zr Zr Ge Ge Zr Zr Ge Ge Zr Zr Ge Ge Zr Zr Ge Ge Zr Zr Ge Ge Zr Zr Ge Ge Zr Zr Ge Ge Zr Mo Si Si Mo Si Si Mo Si Si Mo Si Si Mo Si Si Mo Si Si Mo Si Si Mo Si Si Mo Si Si Mo Si Si Mo Si Si Mo Si Si Mo Si Si Mo Si Si Mo Si Si Mo Si Si Mo Si Si Mo Si Si", "substrate_atoms": 40, "positions_from_the_learned_potential_A": [[-6.83, -4.96, 6.71], [-4.87, -6.8, 6.63], [-4.87, -3.12, 7.23], [-6.83, -1.25, 7.81], [-4.88, -5.78, 9.25], [-6.83, -3.82, 9.29], [-6.83, -0.32, 10.4], [-4.88, -2.27, 10.5], [-6.83, -4.79, 11.91], [-4.88, -6.74, 12.03], [-4.88, -3.2, 13.08], [-6.83, -1.25, 13.2], [-4.88, -5.78, 14.59], [-6.82, -3.9, 14.89], [-6.82, -0.29, 15.72], [-4.88, -2.24, 15.89], [-6.8, -4.86, 17.65], [-4.88, -6.7, 17.31], [-4.88, -3.07, 18.44], [-6.92, -1.18, 18.4], [-2.92, -4.96, 6.71], [-8.78, -6.8, 6.63], [-8.78, -3.12, 7.23], [-2.92, -1.25, 7.81], [-8.78, -5.78, 9.25], [-2.93, -3.82, 9.29], [-2.92, -0.32, 10.4], [-8.78, -2.27, 10.5], [-2.93, -4.79, 11.91], [-8.78, -6.74, 12.03], [-8.78, -3.2, 13.08], [-2.93, -1.25, 13.2], [-8.79, -5.77, 14.63], [-2.94, -3.9, 14.89], [-2.95, -0.29, 15.72], [-8.79, -2.25, 15.84], [-2.97, -4.86, 17.66], [-8.78, -6.68, 17.6], [-8.78, -3.19, 18.46], [-2.84, -1.18, 18.4], [-4.87, -1.91, 31.68], [-7.51, -1.91, 31.76], [-2.23, -1.91, 31.77], [-8.77, -6.64, 29.51], [-3.58, -1.91, 29.55], [-6.16, -1.91, 29.55], [-4.87, -1.92, 27.29], [-7.49, -1.92, 27.29], [-2.26, -1.91, 27.29], [-8.77, -6.64, 25.04], [-3.59, -1.91, 25.08], [-6.16, -1.91, 25.08], [-4.87, -1.91, 22.85], [-7.49, -1.89, 22.87], [-2.25, -1.89, 22.87], [-8.77, -6.64, 20.51], [-3.58, -1.97, 20.77], [-6.16, -1.98, 20.76], [-8.77, -4.27, 31.68], [-3.61, -4.27, 31.76], [-6.14, -4.27, 31.77], [-8.77, -1.92, 29.51], [-7.49, -4.27, 29.55], [-10.06, -4.27, 29.55], [-8.77, -4.28, 27.29], [-3.58, -4.28, 27.29], [-6.16, -4.27, 27.29], [-8.77, -1.92, 25.06], [-7.5, -4.28, 25.06], [-10.05, -4.28, 25.06], [-8.77, -4.29, 22.79], [-3.57, -4.3, 22.83], [-6.17, -4.3, 22.83], [-8.77, -1.89, 20.71], [-7.46, -4.26, 20.54], [-10.09, -4.26, 20.54], [-4.87, -6.63, 31.68], [-7.51, -6.63, 31.76], [-10.04, -6.63, 31.77], [-4.87, -4.28, 29.51], [-11.39, -6.63, 29.55], [-6.16, -6.63, 29.55], [-4.87, -6.64, 27.29], [-7.49, -6.64, 27.29], [-10.06, -6.63, 27.29], [-4.87, -4.27, 25.05], [-11.39, -6.63, 25.05], [-6.16, -6.63, 25.05], [-4.87, -6.63, 22.81], [-7.49, -6.62, 22.75], [-10.06, -6.62, 22.75], [-4.87, -4.29, 20.67], [-11.42, -6.56, 20.49], [-6.13, -6.56, 20.49]], "relaxed_positions_A": [[-6.83, -4.96, 6.71], [-4.87, -6.8, 6.63], [-4.87, -3.12, 7.23], [-6.83, -1.25, 7.81], [-4.88, -5.78, 9.25], [-6.83, -3.82, 9.29], [-6.83, -0.32, 10.4], [-4.88, -2.27, 10.5], [-6.83, -4.79, 11.91], [-4.88, -6.74, 12.03], [-4.88, -3.2, 13.08], [-6.83, -1.25, 13.2], [-4.91, -5.79, 14.62], [-6.85, -3.84, 14.79], [-6.85, -0.26, 15.76], [-4.91, -2.23, 15.94], [-6.8, -4.78, 17.39], [-4.89, -6.65, 17.55], [-4.9, -3.13, 18.54], [-6.9, -1.22, 18.43], [-2.92, -4.96, 6.71], [-8.78, -6.8, 6.63], [-8.78, -3.12, 7.23], [-2.92, -1.25, 7.81], [-8.78, -5.78, 9.25], [-2.93, -3.82, 9.29], [-2.92, -0.32, 10.4], [-8.78, -2.27, 10.5], [-2.93, -4.79, 11.91], [-8.78, -6.74, 12.03], [-8.78, -3.2, 13.08], [-2.93, -1.25, 13.2], [-8.81, -5.79, 14.62], [-2.96, -3.85, 14.8], [-2.95, -0.27, 15.76], [-8.82, -2.19, 15.86], [-2.97, -4.78, 17.43], [-8.79, -6.62, 17.68], [-8.79, -3.22, 18.44], [-2.89, -1.23, 18.43], [-4.92, -2.17, 31.78], [-7.56, -2.17, 31.86], [-2.28, -2.17, 31.87], [-8.82, -6.89, 29.61], [-3.63, -2.17, 29.65], [-6.2, -2.17, 29.65], [-4.92, -2.17, 27.39], [-7.53, -2.17, 27.39], [-2.3, -2.17, 27.4], [-8.82, -6.91, 25.14], [-3.63, -2.17, 25.16], [-6.2, -2.17, 25.16], [-4.92, -2.16, 22.89], [-7.53, -2.17, 22.93], [-2.31, -2.17, 22.92], [-8.83, -6.82, 20.57], [-3.61, -2.28, 20.74], [-6.22, -2.3, 20.73], [-8.82, -4.53, 31.78], [-3.65, -4.53, 31.86], [-6.18, -4.53, 31.87], [-8.82, -2.17, 29.61], [-7.53, -4.53, 29.65], [-10.11, -4.53, 29.65], [-8.82, -4.53, 27.39], [-3.63, -4.53, 27.39], [-6.2, -4.53, 27.4], [-8.82, -2.17, 25.16], [-7.54, -4.54, 25.15], [-10.1, -4.54, 25.15], [-8.82, -4.55, 22.92], [-3.62, -4.56, 22.9], [-6.21, -4.56, 22.9], [-8.82, -2.19, 20.78], [-7.52, -4.52, 20.65], [-10.11, -4.53, 20.62], [-4.92, -6.89, 31.78], [-7.56, -6.89, 31.86], [-10.09, -6.89, 31.87], [-4.92, -4.53, 29.61], [-11.43, -6.89, 29.65], [-6.2, -6.89, 29.65], [-4.92, -6.89, 27.39], [-7.53, -6.89, 27.39], [-10.11, -6.89, 27.4], [-4.92, -4.53, 25.14], [-11.43, -6.9, 25.14], [-6.21, -6.9, 25.14], [-4.92, -6.9, 22.9], [-7.54, -6.88, 22.83], [-10.1, -6.88, 22.83], [-4.92, -4.56, 20.71], [-11.47, -6.83, 20.6], [-6.18, -6.82, 20.62]], "largest_force_eV_per_A": 0.053}, "run_times": ["structure search with the learned potential PET-MAD and D3 (94 atoms): 141 s on 16 vCPUs (Intel Xeon).", "r²SCAN+rVV10 relaxation of a slab in our DFT code, 3 runs (40 to 94 atoms): 57 to 155 s each on 16 vCPUs (AMD EPYC).", "r²SCAN+rVV10 single point of a slab in our DFT code, 3 runs (40 to 94 atoms): 60 to 404 s each on 16 vCPUs (AMD EPYC, Intel Xeon)."]}